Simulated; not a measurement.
{"formula": "Ca7Sb3N2", "space_group": "I4/mmm", "property": "plasma frequency and Fermi velocity", "method": {"name": "r²SCAN+rVV10", "program": "The DFT code and BoltzTraP2 26.3.1", "known_error": "In our tests on 28 metals, its plasma frequencies missed the measured ones by 13% in the median and were mostly too high, most of all in the magnets Fe and FeSn, at 1.7 and 2.6 times the measured."}, "notes": ["BoltzTraP2 interpolated the bands from 198 irreducible k-points. The sums over the Fermi surface are at 300 K, without spin–orbit coupling. The plasma frequency is Drude's, unscreened. All electrons are taken to have one mean free path λ, which isn't calculated. Correlations that make electrons heavier are left out."], "values": {"plasma_frequency_eV": 2.05, "rms_fermi_velocity_1e5_m_per_s": 3.79, "resistivity_times_mean_free_path_1e-16_ohm_m2": 45.8, "lowest_plasma_frequency_eV": 1.39, "highest_plasma_frequency_eV": 2.31, "resistivity_times_mean_free_path_along_best_axis_1e-16_ohm_m2": 36.6, "resistivity_times_mean_free_path_along_worst_axis_1e-16_ohm_m2": 91.9}, "structure": {"cell": {"a": 4.789, "c": 25.586}, "sites": [["Ca", "2a", 0, 0, 0], ["Ca", "4e", 0, 0, 0.1936], ["Ca", "8g", 0, 0.5, 0.0956], ["Sb", "2b", 0, 0, 0.5], ["Sb", "4e", 0, 0, 0.3185], ["N", "4e", 0, 0, 0.0952]], "relaxed_in": "r²SCAN+rVV10", "starting_structure": "a calculated one from the Alexandria database"}, "ground_state": {"method": "r²SCAN+rVV10", "program": "dft", "energy_above_hull_meV_per_atom": 29, "magnetic_order": "none"}, "notes_on_the_results": {"notes": ["The plasma frequency is 2.31 eV in the ab plane and 1.39 along c, with a root mean square of 2.05. On their own k-mesh, these sums have 0.27 states per eV and atom at the Fermi level.", "The resistivity times λ is 36.6 × 10⁻¹⁶ Ω m² in the ab plane and 91.9 along c, with a harmonic mean of 45.8."]}, "run_times": {"this_property": ["r²SCAN+rVV10 single point with band energies, 5 runs (12 atoms, 144 k-points): from 9 s (bands at 35 k-points) to 29 s (bands at 320 k-points) on 16 vCPUs (AMD EPYC), summing to 77 s.", "BoltzTraP2, band interpolation and Boltzmann transport, 3 runs (12 atoms, 7 bands): from 3 s (35 irreducible k-points) to 3 s (198 irreducible k-points) on 4 vCPUs (AMD EPYC), summing to 9 s.", "Together these used 21 vCPU-minutes."]}}